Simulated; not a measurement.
{"formula": "Cs2PtF6", "space_group": "P-3m1", "property": "phonon spectrum", "method": {"name": "harmonic phonons by finite displacements in r²SCAN", "program": "The DFT code for the forces and phonopy 4.13 for the interpolation, with our own scripts for the force constants and sums", "known_error": "In our tests of r²SCAN on insulators without moments, the highest optical frequency at Γ, without any longitudinal shift, was typically 1.3% from the measured one (91 crystals) and the entropy at 298 K 1.2% (62), with nine in ten within about 6 and 4%, but one soft polar mode was 30% too low."}, "notes": ["The force constants are from frozen waves at 6 distinct wavevectors, on a superlattice that is at least 12 Å across.", "The LO–TO splitting is from Born charges and ε∞ found by perturbation theory with r²SCAN.", "The optical frequencies at Γ are without the shift of the longitudinal modes.", "The sums over the modes are given whether or not the crystal survives to each temperature, and leave out anharmonicity and thermal expansion.", "An instability between the calculated wavevectors could be missed, as could a weak one to a uniform strain.", "The Debye temperature is that of a Debye spectrum with the same mean frequency, and can lie far from the usual one, which rests on the sound waves.", "The dispersion's lines are in the reciprocal axes of the conventional cell, and run from Γ up to the wave that doubles the primitive cell. A point with * is interpolated, which is least sure for the lowest branches, and can make a real mode imaginary. At ζ = 0 the longitudinal modes have their shift for that direction.", "The values leave out spin–orbit coupling.", "The remaining notes are on the crystal's structure and ground state.", "In our tests on compounds of Rh, Ir, Pd, Pt or Au with oxygen or a halogen, the gap in r²SCAN was typically 30 to 50% narrower than HSE06's, which may itself be too wide.", "With spin–orbit coupling a gap in r²SCAN is usually too narrow, so it needn't be nearer the real one than the gap without."], "structure": {"cell": {"a": 6.231, "c": 5.009}, "sites": [["Cs", "2d", "1/3", "2/3", 0.2944], ["Pt", "1a", 0, 0, 0], ["F", "6i", 0.1512, 0.8488, 0.7865]], "relaxed_in": "r²SCAN", "starting_structure": "a calculated one from the Materials Project"}, "values": {"has_imaginary_modes": false, "highest_frequency_cm-1": 593, "optical_frequencies_at_gamma_cm-1": [58, 63, 69, 69, 81, 81, 88, 88, 104, 201, 202, 202, 235, 235, 247, 256, 272, 272, 553, 553, 553, 558, 558, 578], "highest_longitudinal_frequency_at_gamma_cm-1": 593, "frequencies_at_zone_boundary_cm-1": {"A": [38, 38, 57, 57, 57, 70, 73, 80, 80, 92, 92, 108, 186, 207, 207, 226, 226, 254, 258, 274, 274, 549, 549, 559, 559, 578, 582], "M": [38, 41, 46, 51, 53, 68, 76, 86, 87, 87, 93, 111, 199, 201, 216, 234, 237, 242, 259, 273, 278, 543, 553, 558, 562, 578, 589], "L": [41, 46, 52, 53, 67, 69, 75, 78, 81, 91, 95, 116, 177, 205, 222, 226, 228, 255, 257, 275, 285, 549, 555, 559, 561, 563, 578]}, "dispersion_cm-1": {"(ζ, 0, 0)": {"ζ = 0": [0, 0, 0, 58, 63, 69, 69, 81, 88, 88, 104, 110, 201, 202, 202, 235, 235, 247, 256, 272, 279, 553, 553, 558, 558, 578, 593], "ζ = 1/4*": [22, 23, 44, 56, 57, 63, 70, 83, 88, 90, 103, 108, 201, 201, 209, 235, 236, 245, 258, 272, 279, 547, 552, 559, 560, 578, 591], "ζ = 1/2": [38, 41, 46, 51, 53, 68, 76, 86, 87, 87, 93, 111, 199, 201, 216, 234, 237, 242, 259, 273, 278, 543, 553, 558, 562, 578, 589]}, "(ζ, ζ, 0)": {"ζ = 0": [0, 0, 0, 58, 63, 69, 69, 81, 88, 88, 104, 110, 201, 202, 202, 235, 235, 247, 256, 272, 279, 553, 553, 558, 558, 578, 593], "ζ = 1/3*": [38, 46, 46, 54, 60, 60, 79, 79, 88, 90, 90, 111, 201, 208, 208, 236, 236, 242, 260, 276, 276, 542, 554, 554, 577, 577, 578], "ζ = 1/2": [38, 41, 46, 51, 53, 68, 76, 86, 87, 87, 93, 111, 199, 201, 216, 234, 237, 242, 259, 273, 278, 543, 553, 558, 562, 578, 589]}, "(0, 0, ζ)": {"ζ = 0": [0, 0, 0, 58, 69, 69, 81, 81, 88, 88, 93, 104, 201, 202, 202, 235, 235, 252, 256, 272, 272, 553, 553, 558, 558, 578, 588], "ζ = 1/4": [23, 23, 37, 61, 65, 65, 81, 81, 87, 90, 90, 106, 193, 204, 204, 231, 231, 255, 255, 273, 273, 551, 551, 559, 559, 578, 585], "ζ = 1/2": [38, 38, 57, 57, 57, 70, 73, 80, 80, 92, 92, 108, 186, 207, 207, 226, 226, 254, 258, 274, 274, 549, 549, 559, 559, 578, 582]}}, "density_of_states": {"bin_width_cm-1": 40, "percent_of_modes": [4, 23, 17, 0, 3, 15, 13, 2, 0, 0, 0, 0, 0, 13, 10]}, "mean_frequency_cm-1": 235, "mean_frequency_by_element_cm-1": {"Cs": 64, "Pt": 184, "F": 301}, "debye_temperature_of_the_mean_frequency_K": 451, "widest_gap_cm-1": 257, "branch_groups": [{"branches": 12, "range_cm-1": [0, 117], "kinetic_energy_percent": {"Cs": 50, "F": 33, "Pt": 17}}, {"branches": 7, "range_cm-1": [177, 260], "kinetic_energy_percent": {"F": 98}}, {"branches": 2, "range_cm-1": [272, 285], "kinetic_energy_percent": {"F": 87, "Pt": 13}}, {"branches": 6, "range_cm-1": [542, 593], "kinetic_energy_percent": {"F": 90}}], "zero_point_energy_meV_per_atom": 43.7, "vibrational_free_energy_meV_per_atom": {"50 K": 43, "100 K": 37, "200 K": 17, "298 K": -12, "600 K": -143, "1000 K": -375}, "vibrational_entropy_J_per_K_mol_atoms": {"50 K": 5.9, "100 K": 13.6, "200 K": 24.9, "298 K": 33.0, "600 K": 49.1, "1000 K": 61.5}, "isochoric_heat_capacity_J_per_K_mol_atoms": {"50 K": 8.4, "100 K": 13.7, "200 K": 19.0, "298 K": 21.5, "600 K": 23.9, "1000 K": 24.6}, "isochoric_specific_heat_at_298_K_J_per_g_K": 0.337, "mean_on_site_force_constant_N_per_m": {"Cs": 36, "Pt": 846, "F": 139}, "rms_displacement_along_one_axis_at_298_K_Å": {"Cs": 0.14, "Pt": 0.115, "F": 0.154}, "rms_displacement_along_one_axis_at_0_K_Å": {"Cs": 0.047, "Pt": 0.035, "F": 0.07}, "rms_displacement_by_axis_at_298_K_Å": {"Cs": {"c": 0.151, "perpendicular to c": 0.135}, "Pt": {"c": 0.125, "perpendicular to c": 0.11}, "F": {"c": 0.165, "perpendicular to c": 0.148}}}, "measured": ["Measured: highest zone-centre phonon 590.7 cm⁻¹ (low-temperature Raman)."], "ground_state": {"method": "r²SCAN", "program": "dft", "energy_above_hull_meV_per_atom": 0, "magnetic_order": "none"}, "notes_on_the_results": {"notes": ["The zone's boundary is listed only where a wave doubles the cell. The softest mode there has 41% of its kinetic energy on Pt, 36% on Cs and 24% on F, and moves the atoms mostly perpendicular to c."]}, "run_times": {"this_property": ["r²SCAN single point, 9 runs (9 atoms, 144 k-points): 12 to 27 s each on 4 vCPUs (AMD EPYC), summing to 3.2 min.", "r²SCAN single point, 34 runs: from 12 s (18 atoms, 72 k-points) to 33 s (36 atoms, 36 k-points) on 16 vCPUs, summing to 11 min.", "r²SCAN DFPT permittivity and Born charges with their ground state (9 atoms, 80 k-points, further k-points of its own for the field's response): 9 s on 16 vCPUs (AMD EPYC).", "phonopy, phonon spectrum and thermal properties from given force constants (9 atoms): 3 s on 4 vCPUs (Intel Xeon).", "phonopy, phonon density of states from given force constants (9 atoms): 2 s on 4 vCPUs (Intel Xeon).", "phonopy, phonon dispersion from given force constants (9 atoms): 2 s on 4 vCPUs (Intel Xeon).", "Together these used 3.2 vCPU-hours."]}}